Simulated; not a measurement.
{"formula": "MgMnFe2C", "space_group": "P4/mmm", "property": "magnetocrystalline anisotropy and orbital moments", "method": {"name": "r²SCAN with spin–orbit coupling, in the projected form, by second variation, summed by tetrahedra, without the spins' canting", "program": "dft", "known_error": "On 20 ferromagnetic metals in our tests, given their measured structures and orders, it had the measured easy direction for 16 and the anisotropy constant within a factor of two for 10, but another order can reverse its sign. r²SCAN has no unique form for spins that can tilt. On 60 random magnets with small cells, in the DFT code but with smearing, older PAW data and coarser k-meshes, the spin–orbit part in its multicollinear form, which we trust less, differed from the projected form's by a median of 21%, and had the other sign for 6."}, "notes": ["The anisotropy is for 0 K, and includes the dipolar energy. We haven't tested the orbital moments against measurements.", "The remaining notes are on the crystal's structure and ground state.", "r²SCAN puts the magnetic metals Cr, Fe and Co too low in energy beside many of their compounds, so one that has been made can seem unstable, most of all where that element is among its competing phases.", "r²SCAN can give a metal moments that are too large, or that the real one lacks, and can choose the wrong order."], "caution": "The crystal's structure or ground state is in some doubt; see the notes after the results.", "values": {"anisotropy_constant_MJ_per_m3": 0.23, "anisotropy_energy_meV_per_magnetic_atom": 0.029, "easy_axis": "[0.92 −0.92 1]", "hard_axis": "[−0.60 0.60 1]", "direction_is_clear_of_the_k_point_error": true, "orbital_moments_μB": {"spins along [0.92 −0.92 1]": {"Mn": 0.013, "Fe": 0.056, "C": -0.003}, "spins along [110]": {"Mn": 0.018, "Fe": 0.053, "C": -0.003}}}, "structure": {"cell": {"a": 3.874, "c": 4.069}, "sites": [["Mg", "1a", 0, 0, 0], ["Mn", "1c", 0.5, 0.5, 0], ["Fe", "2e", 0, 0.5, 0.5], ["C", "1d", 0.5, 0.5, 0.5]], "relaxed_in": "r²SCAN", "starting_structure": "a calculated one from the Alexandria database"}, "ground_state": {"method": "r²SCAN", "program": "dft", "energy_above_hull_meV_per_atom": 95, "magnetic_order": "antiferromagnetic"}, "notes_on_the_results": {"notes": ["In the calculated order, spins are opposed in 1/4 of the Fe–Fe pairs at 2.74 Å and in 1/4 of the Fe–Mn pairs at 2.81 Å. The real crystal's pattern can be another.", "Spin–orbit coupling is added to the collinear state by second variation. In r²SCAN the spin moments within atomic spheres are Mg ±0.06; Mn ±3.03; Fe ±2.32; C ±0.12 and 0.00 μB. The magnetic atoms are taken to be those of Mn and Fe.", "The easiest direction is [0.92 −0.92 1]. Spins along [110] cost 0.0294 meV per magnetic atom more, and along [−0.60 0.60 1], the hardest, 0.0813. The barrier between the first two is K = 0.231 MJ/m³, to within about 0.010 from the k-points and how they are summed. The order has less symmetry than the crystal, and this is for the domain whose spins are reversed by the shortest step along [1 −1 0] and kept by that along [110].", "In meV per magnetic atom, the energy along [110] less that along [0.92 −0.92 1] is made of +0.0315 from spin–orbit coupling in second variation with smearing, −0.0016 from removing the smearing and −0.0005 from the dipolar fields between the atoms (without a sample's shape). Half the change in each element's spin–orbit energy is Mg −0.0007, Mn −0.0562, Fe +0.0878, C +0.0004. That splits what two elements cause together equally between them, and would add up to the first part if second order were exact.", "Orbital moments are means over a site's atoms, projected on orthogonalised (Löwdin) atomic orbitals, in second variation, and positive where parallel to the atom's spin.", "The dipolar part is summed over the spin density of the run without spin–orbit coupling. It leaves out each atom's field on itself, taking an atom to be all the points that lie nearest to it. With touching spheres as the atoms, it would be −0.0022 meV per magnetic atom, in place of −0.0005.", "In its projected form, r²SCAN sees the spin density only along the direction that is being tested, so a tilt of the spins away from that direction has no exchange field. Symmetry lets the spins cant when they lie along some of these directions. The projected form leaves out the energy of that canting, which can exceed the whole anisotropy, and reverse its sign.", "The finest k-mesh has 1,536 points. The directions' energies are summed on it by tetrahedra, which have no smearing but converge more slowly with the k-mesh. The density, the spin and orbital moments and the elements' shares have a Gaussian smearing of 0.1 eV. The PAW data and the cutoff, of 561 eV, are the defaults of the DFT code.", "The remaining notes are on the crystal's structure and ground state.", "In its magnetic order, a distortion strains the crystal by up to 0.6% and shifts atoms by up to 0.07 Å, which is averaged out in the structure that is given."]}, "run_times": {"this_property": ["r²SCAN single point (20 atoms, 192 k-points, spin-polarised): 60 s on 8 vCPUs (Intel Xeon).", "NumPy and SciPy, dipolar sum over the spin density: 10 s on 8 vCPUs (Intel Xeon).", "r²SCAN single point with force-theorem magnetic anisotropy, continued from the converged state (20 atoms, 192 k-points, 1,536-point k-mesh for the non-self-consistent bands, spin-polarised): 25 min on 8 vCPUs (Intel Xeon).", "Together these used 3.5 vCPU-hours."]}}